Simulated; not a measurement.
{"formula": "HfSe2", "space_group": "P-3m1", "property": "one free layer's structure and bands, and the energy to peel it off the crystal", "method": {"name": "r²SCAN+rVV10, with HSE06 for the gap that is marked so", "program": "dft", "known_error": "In our tests its exfoliation energies lay within the wide scatter of measurements for three crystals and 35% under the one measurement for a fourth, the gaps of 11 monolayers were on average a fifth narrower than tunnelling spectra give on a substrate (which itself narrows them), and the ionisation energies of three dichalcogenides were within 0.15 eV of the usual values on a substrate, so that with the narrow gaps their affinities came out 0.4 to 0.6 eV too large, while wide-gap BN's ionisation energy was 1.5 eV too small. Those tests were all without HSE06."}, "notes": ["The layer's other figures leave out spin–orbit coupling.", "The shortest contact between the crystal's layers is Se–Se.", "The layer was relaxed with about 14 Å of vacuum between its images, keeping its symmetry, and wasn't tested for distortions or unstable vibrations. Its cell is converged to about 0.3% by its stress, with any steps made between relaxations in fixed cells.", "The space group and the ground state are the bulk crystal's, as are the sizes of the errors in the later notes, though their warnings about the method hold for the layer too.", "The remaining notes are on the crystal's structure and ground state.", "With spin–orbit coupling a gap in r²SCAN+rVV10 is usually too narrow, so it needn't be nearer the real one than the gap without."], "caution": "Some of these results are doubtful; see the notes after them.", "structure": {"free_layer": {"layer_group_in_its_standard_setting": "p-3m1", "cell": {"a": 3.752, "b": 3.752, "gamma": 120.0}, "columns": ["element", "x", "y", "height_Å"], "atoms": [["Hf", 0.0, 0.0, 0.0], ["Se", 0.3333, 0.6667, -1.559], ["Se", 0.6667, 0.3333, 1.559]], "relaxed_in": "r²SCAN+rVV10"}, "bulk_crystal": {"cell": {"a": 3.752, "c": 6.207}, "sites": [["Hf", "1a", 0, 0, 0], ["Se", "2d", "1/3", "2/3", 0.2511]], "relaxed_in": "r²SCAN+rVV10", "starting_structure": "a calculated one from the Materials Project"}}, "values": {"exfoliation_energy_meV_per_Å2": 18.5, "exfoliation_energy_meV_per_atom": 75, "layer_band_gap_eV": 0.94, "layer_gap_is_direct": false, "layer_least_direct_gap_eV": 1.8, "layer_valence_top_at": "Γ", "layer_conduction_bottom_at": "M", "layer_band_gap_hse06_eV": 1.31, "layer_band_gap_with_spin_orbit_eV": 0.77, "layer_ionisation_energy_eV": 5.89, "layer_electron_affinity_eV": 4.95, "layer_magnetic_order": "none", "layer_thickness_between_outermost_nuclei_Å": 3.12, "layer_strain_when_freed_percent": 0.0, "layer_spacing_in_the_crystal_Å": 6.21, "shortest_contact_between_layers_Å": 3.77}, "ground_state": {"method": "r²SCAN+rVV10", "program": "dft", "energy_above_hull_meV_per_atom": 0, "magnetic_order": "none"}, "notes_on_the_results": {"notes": ["Where the edges lie is less sure than the gap, since other valleys may come close.", "In HSE06, by the DFT code, at the same positions and without spin–orbit coupling, the layer's gap is 1.31 eV, indirect by 0.98 eV. The crystal's gap in HSE06 is 1.16 eV.", "In the DFT code's r²SCAN+rVV10, the layer's gap is 0.77 eV with spin–orbit coupling and 0.94 eV without.", "The remaining notes are on the crystal's structure and ground state.", "At its size, the gap in r²SCAN+rVV10 is typically 20 to 40% too narrow, by our tests, and can be under half the real one."]}, "run_times": {"this_property": ["r²SCAN+rVV10 single point, 7 runs (3 atoms): from 5 s to 15 s (both of those: 384 k-points) on 4 vCPUs, summing to 74 s.", "r²SCAN+rVV10 relaxation in a fixed cell, 2 runs (3 atoms, 64 k-points, cell with vacuum): 13 s (3 steps) and 20 s (2 steps) on 4 vCPUs (AMD EPYC).", "r²SCAN+rVV10 single point with band energies, 4 runs (3 atoms, 64 k-points, cell with vacuum): from 8 s (bands at 45 k-points) to 16 s (bands at 95 k-points) on 4 vCPUs, summing to 45 s.", "HSE06 single point with band energies, 2 runs (3 atoms, bands at 2 k-points): 22 s (98 k-points, cell with vacuum) and 29 s (243 k-points) on 16 vCPUs (AMD EPYC).", "r²SCAN+rVV10+SOC single point with band energies (3 atoms, 98 k-points, bands at 10 k-points, cell with vacuum): 31 s on 4 vCPUs (AMD EPYC).", "r²SCAN+rVV10+SOC single point with band energies (3 atoms, 98 k-points, with a search for the band edges, cell with vacuum): 21 s on 16 vCPUs (Intel Xeon).", "Together these used 31 vCPU-minutes."]}}